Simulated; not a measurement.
{"formula": "YCo2", "space_group": "P6/mmm", "property": "electric field gradients and quadrupole couplings", "method": {"name": "r²SCAN", "program": "dft", "known_error": "In our tests on 74 crystals, none a known magnet or with a U, 83 quadrupole couplings lay typically 10% from the measured ones, but small ones can be far off, and in four salts with nearly degenerate d orbitals Fe's Mössbauer splittings were mostly 1.6 to 3 times too large."}, "notes": ["The gradients are for atoms at rest. Vzz is the tensor's principal value of largest size. A coupling is the size of eQVzz/h, for the isotope's tabulated quadrupole moment Q (Stone, IAEA, INDC(NDS)-0833, 2021).", "The gradients are those of the magnetic state, whose order, uneven filling of the orbitals or slight distortion can give a site a gradient or an asymmetry that the structure's symmetry forbids. Where it makes a site's atoms differ, the largest is given. An NQR line leaves out the hyperfine field of that order, which would split it.", "The remaining notes are on the crystal's structure and ground state.", "r²SCAN puts the magnetic metals Cr, Fe and Co too low in energy beside many of their compounds, so one that has been made can seem unstable, most of all where that element is among its competing phases.", "r²SCAN can give a metal moments that are too large, or that the real one lacks, and can choose the wrong order."], "caution": "Some of these results are doubtful; see the notes after them.", "values": {"sites": {"Y": {"Vzz_1e21_V_per_m2": -4.37, "asymmetry": 0.0}, "Co": {"Vzz_1e21_V_per_m2": 2.96, "asymmetry": 0.0, "Vzz_axis": "along c", "isotope": "59Co", "quadrupole_coupling_size_MHz": 30.1, "highest_NQR_line_MHz": 6.44}}}, "structure": {"cell": {"a": 3.881, "c": 4.041}, "sites": [["Y", "1a", 0, 0, 0], ["Co", "2d", "1/3", "2/3", 0.5]], "relaxed_in": "r²SCAN", "starting_structure": "a calculated one from the Alexandria database"}, "ground_state": {"method": "r²SCAN", "program": "dft", "energy_above_hull_meV_per_atom": 23, "magnetic_order": "antiferromagnetic"}, "notes_on_the_results": {"notes": ["By Löwdin's projections, Co's d orbitals hold 7.84 electrons, and dxy + dx²−y² − (dxz + dyz)/2 − dz² is −0.02, with z along the axis of Vzz. These counts move charge from anions to cations, so they compare only between sites with like neighbours, and to about 0.03 electron. A positive imbalance makes Vzz more positive, but uneven p orbitals, which aren't counted, often outweigh it.", "At Y, a coarser mesh of k-points may change the gradient by up to a quarter, or by 0.04 × 10²¹ V/m² where it is small."]}, "run_times": {"this_property": ["r²SCAN single point with electric field gradients (6 atoms, 4,410 k-points, spin-polarised): 24 s on 16 vCPUs (AMD EPYC).", "r²SCAN single point with electric field gradients (6 atoms, 2,048 k-points, spin-polarised): 37 s on 4 vCPUs (AMD EPYC).", "r²SCAN single point (6 atoms, 1,014 k-points, spin-polarised): 26 s on 4 vCPUs (AMD EPYC).", "Together these used 11 vCPU-minutes."]}}